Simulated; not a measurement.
{"formula": "Hf6CuBi2", "space_group": "P-62m", "property": "relaxed structure and formation energy", "method": {"name": "r²SCAN", "program": "our DFT code", "known_error": "On compounds other than oxides and halides in our tests, it missed measured formation enthalpies by 0.06 eV per atom and volumes by 1.6% on average. Its competing phases and elements may have used any of our builds. Put on one zero, their energies agreed within 0.13 meV per atom in nine of ten, but about one magnetic run in fifty ended in another state."}, "notes": ["A learned potential took the relaxation's first steps, and DFT finished it. No distortion of lower symmetry was looked for, except any that an order of spins or orbitals brings, so the crystal may be unstable against one.", "The values with spin–orbit coupling rest on a further run, with no atom moved. All the others leave it out. In our tests on six compounds, our DFT code and VASP differed by 0.01 eV per atom on average in the coupling's effect on the formation energy.", "The hull is built from a list of measured and predicted phases of these elements, in the same method. Most of those were relaxed by a learned potential and then loosely by DFT, which in a few left the potential's cell as it was.", "In our tests the cohesive energies of 22 transition metals missed by 0.4 eV per atom on average, and a compound carries its elements' errors in proportion.", "Without spin–orbit coupling, which lowers free atoms of Tl, Pb, Bi and Po, the cohesive energy is too high.", "The states at the Fermi level are averaged over about 0.1 eV.", "A label such as Hf1 counts that element's sites, in the structure's order.", "The formation energy is relative to hcp Hf, fcc Cu and rhombohedral Bi.", "Our list of phases has no other structure of this formula, so none was compared."], "structure": {"cell": {"a": 7.711, "c": 3.773}, "sites": [["Hf", "3f", 0.3913, 0, 0], ["Hf", "3g", 0.765, 0, 0.5], ["Cu", "1a", 0, 0, 0], ["Bi", "2d", "1/3", "2/3", 0.5]], "relaxed_in": "r²SCAN", "before_relaxation": {"source": "a calculated one from the Open Quantum Materials Database", "space_group": "P-62m", "cell": {"a": 7.762, "c": 3.765}, "sites": [["Hf", "3f", 0.3884, 0, 0], ["Hf", "3g", 0.764, 0, 0.5], ["Cu", "1a", 0, 0, 0], ["Bi", "2d", "1/3", "2/3", 0.5]]}}, "values": {"formation_energy_eV_per_atom": -0.223, "energy_above_hull_meV_per_atom": 0, "cohesive_energy_eV_per_atom": 5.4, "band_gap_eV": 0.0, "states_at_fermi_level_per_eV_per_atom": 0.63, "unenhanced_sommerfeld_coefficient_mJ_per_K2_per_mol_of_atoms": 1.48, "density_g_per_cm3": 13.27, "volume_Å3_per_atom": 21.58, "magnetic_order": "none", "formation_energy_with_spin_orbit_eV_per_atom": -0.204, "band_gap_with_spin_orbit_eV": 0.0, "states_at_fermi_level_with_spin_orbit_per_eV_per_atom": 0.64, "dimensions_of_bonding": 3, "is_polar": false, "nearest_neighbours_Å": {"Hf–Cu": 2.62, "Hf–Bi": 3.02}, "neighbours": {"Hf1": "1 Cu at 3.02 Å, 4 Bi at 3.04 Å and 8 Hf (4 at 3.24, 2 at 3.44 and 2 at 3.77 Å)", "Hf2": "2 Cu at 2.62 Å (92° apart), 2 Bi at 3.02 Å and 10 Hf at 3.14 to 3.77 Å", "Cu": "9 Hf (6 at 2.62 and 3 at 3.02 Å)", "Bi": "9 Hf (3 at 3.02 and 6 at 3.04 Å)"}, "shortest_distances_of_other_pairs_Å": {"Cu–Cu": 3.77, "Bi–Bi": 3.77}, "lowest_mixture_of_other_formulas": [{"formula": "Hf2Bi", "space_group": "C2/m", "share_of_atoms": 0.667, "formation_energy_eV_per_atom": -0.212, "structure_is_from": "the Materials Project"}, {"formula": "Hf2Cu", "space_group": "I4/mmm", "share_of_atoms": 0.333, "formation_energy_eV_per_atom": -0.153, "structure_is_from": "the Materials Project"}], "energy_above_that_mixture_meV_per_atom": -31}, "notes_on_the_results": {"notes": ["The relaxed crystal is itself among the listed phases, one built by analogy with a form of Zr₆CuBi₂.", "No lower state came from starting with parallel or opposed spins."]}, "run_times": {"relaxation_and_ground_state": ["The learned potential PET-MAD, first guess at the structure, which DFT may not use (9 atoms): 14 s on 4 vCPUs (AMD EPYC).", "Our DFT code, r²SCAN single point, 10 runs (9 atoms): from 8 s (250 k-points, light settings) to 58 s (250 k-points, spin-polarised, light settings) on 4 vCPUs (AMD EPYC), summing to 4.8 min.", "Our DFT code, r²SCAN single point, 2 runs (18 atoms, spin-polarised, light settings): 20 s (5×5×5 k-mesh) and 63 s (180 k-points) on 16 vCPUs (Intel Xeon).", "Our DFT code, r²SCAN relaxation (9 atoms, 250 k-points, 5 steps): 20 s on 4 vCPUs (AMD EPYC).", "Our DFT code, r²SCAN single point with band energies (9 atoms, 275 k-points, bands at 128 k-points): 21 s on 16 vCPUs (AMD EPYC).", "Our DFT code, r²SCAN single point with density of states (9 atoms, 128 k-points, 1,024-point k-mesh for the density of states): 36 s on 4 vCPUs (Intel Xeon).", "Our DFT code, r²SCAN+SOC single point with density of states (9 atoms, 128 k-points, 1,024-point k-mesh for the density of states): 37 s on 16 vCPUs (AMD EPYC).", "Together these used 62 vCPU-minutes."]}}